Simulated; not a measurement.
{"formula": "BaSrSn", "space_group": "Pnma", "property": "electric field gradients and quadrupole couplings", "method": {"name": "r²SCAN", "program": "dft", "known_error": "In our tests on 74 crystals, 83 quadrupole couplings of various elements lay typically 10% from the measured ones, and within 25% four times in five, though small ones can be far off."}, "notes": ["The gradients are for atoms at rest. Vzz is the tensor's principal value of largest size. A coupling is the size of eQVzz/h, for the isotope's tabulated quadrupole moment Q (Stone, IAEA, INDC(NDS)-0833, 2021).", "Spin–orbit coupling is left out, which can move the gradients at and beside Sn. In our tests it moved some heavy elements' by next to nothing, and Bi's in Bi₂Se₃ by over half."], "caution": "Some of these results are doubtful; see the notes after them.", "structure": {"cell": {"a": 8.955, "b": 5.484, "c": 10.153}, "sites": [["Ba", "4c", 0.0228, 0.25, 0.1797], ["Sr", "4c", 0.1474, 0.25, 0.5754], ["Sn", "4c", 0.2643, 0.25, 0.8944]], "relaxed_in": "r²SCAN", "starting_structure": "a calculated one from the Alexandria database"}, "values": {"sites": {"Ba": {"Vzz_1e21_V_per_m2": 5.68, "asymmetry": 0.41, "Vzz_axis": "at 18° to its shortest bond (to Sn)", "isotope": "137Ba", "quadrupole_coupling_size_MHz": 32.4, "highest_NQR_line_MHz": 16.7}, "Sr": {"Vzz_1e21_V_per_m2": 1.81, "asymmetry": 0.12, "isotope": "87Sr", "quadrupole_coupling_size_MHz": 13.4, "highest_NQR_line_MHz": 2.22}, "Sn": {"Vzz_1e21_V_per_m2": -1.52, "asymmetry": 0.9}}}, "ground_state": {"method": "r²SCAN", "program": "dft", "energy_above_hull_meV_per_atom": 0, "magnetic_order": "none"}, "notes_on_the_results": {"notes": ["Where the asymmetry is near 1, Vzz's sign and axis say little.", "The remaining notes are on the crystal's structure and ground state.", "In r²SCAN, a gap as narrow as this crystal's is often half the real one, or less."]}, "run_times": {"this_property": ["r²SCAN single point with electric field gradients (12 atoms, 90 k-points): 23 s on 4 vCPUs (AMD EPYC)."]}}